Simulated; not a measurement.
{"formula": "Ag2CdSiTe2Se2", "space_group": "C2", "property": "piezoelectric response", "method": {"name": "r²SCAN+rVV10, from the Berry phases and stresses of strained cells, the Born charges and the vibrations at Γ, at 0 K, with the response to a field in r²SCAN", "program": "dft", "known_error": "In our tests of r²SCAN on three crystals like wurtzite, d₃₃ was 2 to 20% from the measured one, and a soft crystal's coefficients, or those whose electrons' and atoms' parts largely cancel, can be much further off."}, "notes": ["The coefficients are the independent ones of one domain, in Voigt's notation, with x along a and y in the plane of a and b. e is for a held strain, and d for a free crystal.", "The values leave out spin–orbit coupling.", "The remaining notes are on the crystal's structure and ground state.", "r²SCAN+rVV10 puts Cu's and Ag's filled d levels too high, so such a compound's gap is typically 0.6 to 1.1 eV too narrow, and can close.", "With spin–orbit coupling a gap in r²SCAN+rVV10 is usually too narrow, so it needn't be nearer the real one than the gap without."], "caution": "Some of these results are doubtful; see the notes after them.", "values": {"largest_longitudinal_e_C_per_m2": 0.24, "largest_longitudinal_d_pC_per_N": 6.7, "largest_shear_d_pC_per_N": 11.6, "size_of_hydrostatic_d_pC_per_N": 0.7, "largest_longitudinal_g_mV_m_per_N": 68.4, "largest_thickness_coupling_k2_percent": 0.9, "largest_shear_thickness_coupling_k2_percent": 2.7, "largest_clamped_film_e31f_C_per_m2": 0.26, "largest_harvesting_figure_GPa": 0.7, "e_C_per_m2": {"e14": -0.11, "e16": 0.17, "e21": 0.14, "e22": 0.0, "e23": -0.17, "e25": -0.11, "e34": -0.06, "e36": -0.13}, "d_pC_per_N": {"d14": -5.5, "d16": 9.0, "d21": 4.9, "d22": 0.7, "d23": -4.9, "d25": -5.6, "d34": -3.6, "d36": -6.9}, "elastic_constants_GPa": {"C11": 54.7, "C12": 37.3, "C13": 34.8, "C22": 58.6, "C23": 43.7, "C33": 68.5, "C44": 19.3, "C55": 12.7, "C66": 18.6, "C15": -1.9, "C25": 1.6, "C35": 6.8, "C46": -0.8}}, "structure": {"cell": {"a": 13.541, "b": 6.044, "c": 6.004, "beta": 114.75}, "sites": [["Ag", "4c", 0.2487, 0, 0.2842], ["Cd", "2a", 0, 0.533, 0], ["Si", "2b", 0, 0.051, 0.5], ["Te", "4c", 0.1277, 0.8039, 0.8387], ["Se", "4c", 0.1102, 0.253, 0.3738]], "relaxed_in": "r²SCAN+rVV10", "starting_structure": "a calculated one from the Open Quantum Materials Database"}, "ground_state": {"method": "r²SCAN+rVV10", "program": "dft", "energy_above_hull_meV_per_atom": 60, "magnetic_order": "none"}, "notes_on_the_results": {"notes": ["The longitudinal e is largest in size along (x, y, z) = (−0.76, 0.58, 0.29), at +0.24 C/m². Of that, −0.66 comes from the electrons with the atoms held, and +0.90 from the atoms' shifts.", "A plate's most nearly longitudinal thickness vibration has a coupling k² of up to 0.9%, with the plate's normal along (x, y, z) = (−0.80, 0.53, 0.28). Along it, the static permittivity with the cell held is 10.8, and the stiffness against stretching is 65 GPa. A shear thickness vibration's k² is up to 2.7%, with the normal along (x, y, z) = (−0.93, 0.00, 0.36). Its motion is along (x, y, z) = (0.00, 1.00, 0.00), with an e of 0.22 C/m² in size and a stiffness at zero field of 19.3 GPa. The static permittivity along that normal is 10.5.", "In a film that its substrate holds in the plane, the transverse coefficient e₃₁,f, which is the charge on its faces for a stretch in the plane, is up to 0.26 C/m² in size, with the film's normal along (x, y, z) = (−0.75, 0.59, 0.30). With that normal, e₃₁,f is −0.26 C/m² for a stretch along (x, y, z) = (−0.05, −0.50, 0.87), against −0.23 for one across that. Of the −0.26, +0.62 comes from the electrons with the atoms held, and −0.88 from the atoms' shifts. The harvesting figure e₃₁,f²/ε is up to 0.7 GPa, with the normal along (x, y, z) = (−0.76, 0.58, 0.29), where the film's relative permittivity is 11.0.", "In size, the largest longitudinal d is 6.7 pC/N, along (x, y, z) = (−0.76, 0.59, 0.27). The largest voltage coefficient g of a plate with electrodes on its faces, which is d over the free crystal's permittivity, both along its normal, is 68.4 mV m/N, along (x, y, z) = (−0.77, 0.58, 0.26). The largest shear coefficient of any cut is 11.6 pC/N in size, with the field along (x, y, z) = (−0.93, 0.00, 0.38), and the shear in a plane that contains the field. The hydrostatic coefficient, which is the polarisation that an equal pressure on all sides gives, is 0.7 pC/N in size. For a field along the polar axis, in whichever sense gives the larger result, the least of the three principal strain coefficients is −5.6 pC/N.", "The electrons' and the atoms' parts largely cancel, so e and the figures that follow from it are rough."]}, "run_times": {"this_property": ["r²SCAN+rVV10 finite-difference Γ-point phonons with their ground state (8 atoms, 96 k-points): 8.3 min on 4 vCPUs (Intel Xeon).", "r²SCAN DFPT permittivity and Born charges with their ground state (8 atoms, 96 k-points, 320-point k-mesh for the density and further k-points of its own for the field's response): 3.1 min on 4 vCPUs (AMD EPYC 9R05).", "r²SCAN+rVV10 single point with Berry-phase polarisation, 8 runs (8 atoms, 8×8×8 k-mesh): 2.4 to 13 min each on 4 vCPUs, summing to 47 min.", "r²SCAN+rVV10 single point with Berry-phase polarisation (8 atoms, 8×8×8 k-mesh): 74 s on 16 vCPUs (AMD EPYC).", "Together these used 4.2 vCPU-hours."]}}